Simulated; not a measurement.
{"material": "amorphous Dy₀.₆Al₀.₄O₁.₅ on InP", "family": "amorphous insulators on silicon, germanium and other cubic channels", "design": {"channel": "InP", "host": "Dy", "guest": "Al", "share": 0.4, "nitrogen": 0}, "what": "one periodic stack of amorphous Dy₀.₆Al₀.₄O₁.₅ and InP(001), with two interfaces", "formula": "Al24Dy36In48O102P40", "method": "A stack is periodic, with two abrupt interfaces on InP(001), and has no native oxide, interlayer, hydrogen or fixed charge. Both of the channel's faces end in In. The insulator has just enough extra anions to take the electrons of the faces' cut bonds. The insulator was melted and quenched between the faces by the learned potential PET-MAD, with every mass set to 25 u, under restraints that keep the channel whole, its back bonds free of anions, the anions apart and the film unpolarised. Then r²SCAN relaxed it for up to about eight steps at one k-point, with the channel's inner planes held, and lined up the two sides by the potentials at their atoms. The insulator's edges are medians over 6 cells of the glass alone, which PET-MAD quenched and r²SCAN relaxed. They are from PBE0 with 1/ε∞ of exact exchange, in one snapshot of PET-MAD's zero-point and 300 K vibrations. The channel's edges are HSE06's at r²SCAN's lattice, with the valence edge raised as spin–orbit coupling raises r²SCAN's. The code is our DFT code, but for the channel's lattice and spin–orbit shift and the glass's ε∞, which are VASP's.", "check_against_measurements": {"summary": "This method failed its check, against internal photoemission from one group on 12 channels and photoemission from seven groups on silicon. Between channels, a change in the insulator's conduction edge over the channel's valence edge was 0.68 eV off (root mean square), where 0.5 was allowed and predicting no change gives 0.70. A change of insulator was 0.69 eV off for electrons, against 0.64, and 0.87 for holes, against 0.92. Without silica, both were about twice as far off as predicting no change. Against internal photoemission, the conduction edges of insulators other than silica lay 0.5 eV too low on silicon, on average, and 0.5 eV too high on germanium. Barriers for holes were 0.7 eV too high on average, and Al₂O₃'s and HfO₂'s on silicon 0.9 to 2.3 eV too high. Nine of the alloy channels weren't compared, SiGe among them. The channel's gap, which the barrier for electrons subtracts, is unchecked, as are the density, the permittivity and the bonds.", "properties": {}}, "known_limit": "Where our DFT code holds a lanthanide's 4f shell in the core, it uses pslibrary's PAW files with an added f projector. That projector was set by agreement with VASP, so a repeat in VASP isn't wholly independent.", "caveats": ["The potential feels no long-range field, and it sets where the ions near the interface end up, and so the interface's dipole. Melting eight pairs again in r²SCAN moved their mean barriers by up to 0.7 eV, and the standard errors leave that out.", "A stack has a gap if r²SCAN gives it over 0.3 eV at its one k-point. The others are averaged in, and the mean is unsound if they are the majority.", "The learned potential treated Dy as Y. DFT has Dy with its 4f shell in the core, so the edges leave out any 4f levels.", "By our own rule, a cell is partly crystallised if its cations' strongest Bragg peak is over half a perfect crystal's. Glassy ones have 0.15 to 0.4 of it, and some lie between.", "The hybrid's gaps of these glasses can miss those of real films by about 2 eV either way. Silica's is 9.9 eV against a measured 8.9 (Afanas'ev and Stesmans, 2000)."], "this_stack": {"electron_barrier_ev": 2.85, "hole_barrier_ev": 2.071, "r2scan_gap_at_one_k_point_ev": 1.756}, "mean_of_all_stacks": {"electron_barrier_ev": 2.722, "hole_barrier_ev": 2.208, "percent_with_a_gap": 100.0}, "partly_crystallised": false, "strongest_bragg_peak_of_the_cations": 0.128, "mean_atom_of_the_channel_faces": {"bonds_to_insulator_anions": 2.25, "bonds_to_insulator_cations": 0.125, "bonds_along_the_face": 0.0, "share_with_under_four_bonds": 0.0}, "largest_force_left_ev_angstrom": 0.047, "quench_ps": 13.8, "structure_from_learned_potential": {"lattice_angstrom": [[11.81, 0.0, 0.0], [0.0, 11.81, 0.0], [0.0, 0.0, 33.126]], "sites_fractional": [["In", 0.0158, 0.0425, 0.4399], ["In", 0.2529, 0.2584, 0.4508], ["In", 0.0286, 0.518, 0.4537], ["In", 0.2512, 0.7717, 0.4539], ["In", 0.5094, 0.005, 0.4526], ["In", 0.7241, 0.2448, 0.4477], ["In", 0.5055, 0.5095, 0.4343], ["In", 0.7303, 0.7268, 0.4421], ["P", 0.1289, 0.3818, 0.4048], ["P", 0.3841, 0.134, 0.4052], ["P", 0.125, 0.8818, 0.4039], ["P", 0.3641, 0.6371, 0.4014], ["P", 0.6273, 0.3729, 0.3966], ["P", 0.8651, 0.1383, 0.4014], ["P", 0.6203, 0.8755, 0.4025], ["P", 0.888, 0.6236, 0.405], ["In", 0.0032, 0.2574, 0.3572], ["In", 0.2571, 0.0071, 0.3594], ["In", 0.0032, 0.7528, 0.358], ["In", 0.2508, 0.5023, 0.3568], ["In", 0.4984, 0.2482, 0.3556], ["In", 0.748, 0.9983, 0.3573], ["In", 0.4985, 0.7522, 0.3563], ["In", 0.7586, 0.5038, 0.3573], ["P", 0.125, 0.125, 0.3119], ["P", 0.375, 0.375, 0.3119], ["P", 0.125, 0.625, 0.3119], ["P", 0.375, 0.875, 0.3119], ["P", 0.625, 0.125, 0.3119], ["P", 0.875, 0.375, 0.3119], ["P", 0.625, 0.625, 0.3119], ["P", 0.875, 0.875, 0.3119], ["In", 0.0, 0.0, 0.2674], ["In", 0.25, 0.25, 0.2674], ["In", 0.0, 0.5, 0.2674], ["In", 0.25, 0.75, 0.2674], ["In", 0.5, 0.0, 0.2674], ["In", 0.75, 0.25, 0.2674], ["In", 0.5, 0.5, 0.2674], ["In", 0.75, 0.75, 0.2674], ["P", 0.125, 0.375, 0.2228], ["P", 0.375, 0.125, 0.2228], ["P", 0.125, 0.875, 0.2228], ["P", 0.375, 0.625, 0.2228], ["P", 0.625, 0.375, 0.2228], ["P", 0.875, 0.125, 0.2228], ["P", 0.625, 0.875, 0.2228], ["P", 0.875, 0.625, 0.2228], ["In", 0.0, 0.25, 0.1783], ["In", 0.25, 0.0, 0.1783], ["In", 0.0, 0.75, 0.1783], ["In", 0.25, 0.5, 0.1783], ["In", 0.5, 0.25, 0.1783], ["In", 0.75, 0.0, 0.1783], ["In", 0.5, 0.75, 0.1783], ["In", 0.75, 0.5, 0.1783], ["P", 0.125, 0.125, 0.1337], ["P", 0.375, 0.375, 0.1337], ["P", 0.125, 0.625, 0.1337], ["P", 0.375, 0.875, 0.1337], ["P", 0.625, 0.125, 0.1337], ["P", 0.875, 0.375, 0.1337], ["P", 0.625, 0.625, 0.1337], ["P", 0.875, 0.875, 0.1337], ["In", 0.0076, 0.9947, 0.0897], ["In", 0.2578, 0.2458, 0.0904], ["In", 0.0, 0.5016, 0.0887], ["In", 0.2618, 0.7393, 0.0904], ["In", 0.504, 0.0028, 0.0888], ["In", 0.7561, 0.245, 0.0888], ["In", 0.5072, 0.4954, 0.0876], ["In", 0.7534, 0.7479, 0.0878], ["P", 0.1436, 0.383, 0.0487], ["P", 0.3907, 0.1385, 0.0437], ["P", 0.1382, 0.8651, 0.0485], ["P", 0.3934, 0.6308, 0.0391], ["P", 0.644, 0.3782, 0.0435], ["P", 0.8977, 0.1313, 0.043], ["P", 0.6456, 0.8926, 0.0433], ["P", 0.8735, 0.6196, 0.042], ["In", 0.0212, 0.2659, 0.0017], ["In", 0.269, 0.9962, 0.0098], ["In", 0.0169, 0.7365, 0.0041], ["In", 0.2483, 0.514, 0.0004], ["In", 0.5383, 0.2532, 0.9955], ["In", 0.8069, 0.9879, 0.9966], ["In", 0.5063, 0.785, 0.9991], ["In", 0.7923, 0.4614, 0.991], ["O", 0.1267, 0.0875, 0.728], ["O", 0.5481, 0.8236, 0.8702], ["O", 0.5882, 0.6315, 0.7794], ["O", 0.3671, 0.9224, 0.643], ["O", 0.1557, 0.6236, 0.4819], ["O", 0.4272, 0.1454, 0.5647], ["Dy", 0.5696, 0.4156, 0.7404], ["O", 0.6478, 0.5468, 0.6193], ["O", 0.4342, 0.2042, 0.8083], ["O", 0.5586, 0.9289, 0.5128], ["O", 0.4582, 0.4402, 0.7923], ["Al", 0.3712, 0.3397, 0.8173], ["Al", 0.5332, 0.5462, 0.8184], ["O", 0.7812, 0.1058, 0.8044], ["O", 0.6104, 0.1389, 0.4764], ["Al", 0.7484, 0.2085, 0.9218], ["Dy", 0.1116, 0.4519, 0.7472], ["Al", 0.1038, 0.6859, 0.5295], ["Dy", 0.6596, 0.3636, 0.612], ["Al", 0.9425, 0.1166, 0.543], ["Dy", 0.2414, 0.9631, 0.6967], ["O", 0.1368, 0.9753, 0.6399], ["Al", 0.421, 0.857, 0.5218], ["Dy", 0.6104, 0.968, 0.9186], ["O", 0.4654, 0.5404, 0.5622], ["Dy", 0.033, 0.741, 0.7514], ["O", 0.9639, 0.1447, 0.6471], ["Al", 0.9245, 0.3268, 0.8617], ["O", 0.1841, 0.8035, 0.7199], ["Dy", 0.171, 0.1358, 0.906], ["Al", 0.5585, 0.6423, 0.5854], ["O", 0.3956, 0.3937, 0.8676], ["Dy", 0.6139, 0.4374, 0.9107], ["O", 0.6189, 0.2435, 0.8923], ["O", 0.7254, 0.3219, 0.9548], ["O", 0.1253, 0.6212, 0.9686], ["O", 0.8484, 0.2104, 0.8816], ["Al", 0.1349, 0.2428, 0.8212], ["O", 0.7565, 0.0715, 0.9442], ["O", 0.0192, 0.0106, 0.8994], ["Dy", 0.617, 0.1585, 0.8291], ["O", 0.7409, 0.9549, 0.8696], ["O", 0.8775, 0.3857, 0.816], ["O", 0.2103, 0.1281, 0.8391], ["O", 0.478, 0.362, 0.9484], ["O", 0.108, 0.8286, 0.5112], ["O", 0.9507, 0.9997, 0.5805], ["Dy", 0.9021, 0.0381, 0.8498], ["Dy", 0.776, 0.9687, 0.7581], ["O", 0.4769, 0.3464, 0.6198], ["O", 0.1976, 0.6131, 0.7705], ["O", 0.6369, 0.593, 0.4647], ["O", 0.6809, 0.6547, 0.5513], ["Al", 0.3541, 0.369, 0.9173], ["Dy", 0.8443, 0.2644, 0.7683], ["O", 0.0726, 0.2996, 0.8665], ["O", 0.5398, 0.0041, 0.7961], ["O", 0.9895, 0.2619, 0.5417], ["O", 0.6316, 0.804, 0.9528], ["Dy", 0.3615, 0.0232, 0.8353], ["O", 0.965, 0.9548, 0.7897], ["O", 0.7945, 0.1047, 0.5493], ["O", 0.9402, 0.8811, 0.9736], ["O", 0.7601, 0.3207, 0.6663], ["O", 0.9899, 0.4784, 0.5113], ["O", 0.6542, 0.0404, 0.711], ["O", 0.5077, 0.774, 0.5578], ["O", 0.7495, 0.7138, 0.879], ["O", 0.787, 0.3549, 0.4902], ["Al", 0.6529, 0.808, 0.5355], ["O", 0.6874, 0.0805, 0.6179], ["Dy", 0.8412, 0.6069, 0.591], ["Al", 0.0507, 0.9361, 0.9427], ["O", 0.2583, 0.4613, 0.9403], ["Dy", 0.511, 0.129, 0.7443], ["Al", 0.9968, 0.0055, 0.6319], ["O", 0.3262, 0.7366, 0.9075], ["O", 0.1542, 0.0267, 0.9646], ["O", 0.1658, 0.1293, 0.5592], ["O", 0.7518, 0.8724, 0.5701], ["O", 0.4585, 0.7598, 0.7169], ["O", 0.5989, 0.3088, 0.55], ["Dy", 0.5266, 0.9045, 0.6781], ["Dy", 0.2963, 0.0671, 0.6047], ["O", 0.4151, 0.9868, 0.7225], ["O", 0.2933, 0.983, 0.895], ["O", 0.9089, 0.4506, 0.8912], ["O", 0.316, 0.911, 0.5583], ["Al", 0.0121, 0.0715, 0.7607], ["O", 0.9727, 0.5024, 0.6259], ["O", 0.1457, 0.8206, 0.9339], ["O", 0.1415, 0.611, 0.879], ["Al", 0.1838, 0.6779, 0.9223], ["O", 0.8961, 0.6578, 0.7967], ["Dy", 0.3074, 0.6554, 0.7097], ["Dy", 0.0971, 0.2235, 0.6824], ["Dy", 0.7577, 0.6813, 0.7554], ["O", 0.8315, 0.6762, 0.6527], ["O", 0.3339, 0.8397, 0.8117], ["O", 0.9815, 0.0253, 0.5026], ["Al", 0.4618, 0.7079, 0.8849], ["O", 0.9739, 0.3416, 0.7223], ["Al", 0.6739, 0.6831, 0.9246], ["Dy", 0.914, 0.8595, 0.5285], ["O", 0.5314, 0.1165, 0.9565], ["O", 0.2065, 0.6341, 0.5642], ["O", 0.5391, 0.6188, 0.9157], ["O", 0.5036, 0.0692, 0.8771], ["O", 0.6973, 0.8266, 0.7965], ["Al", 0.2894, 0.8752, 0.9282], ["O", 0.0999, 0.2647, 0.9476], ["O", 0.2106, 0.3637, 0.5873], ["O", 0.7314, 0.5605, 0.9448], ["Dy", 0.1937, 0.995, 0.5133], ["Dy", 0.6056, 0.1199, 0.543], ["Al", 0.8922, 0.3783, 0.5277], ["Dy", 0.3298, 0.5577, 0.5163], ["Dy", 0.5917, 0.6284, 0.6771], ["Dy", 0.067, 0.437, 0.9246], ["O", 0.3678, 0.7259, 0.4989], ["Al", 0.1478, 0.2768, 0.5486], ["O", 0.9979, 0.5814, 0.7223], ["O", 0.3732, 0.8846, 0.9728], ["O", 0.7977, 0.436, 0.5646], ["O", 0.6787, 0.7975, 0.6962], ["O", 0.8879, 0.1051, 0.7306], ["O", 0.9697, 0.6978, 0.5536], ["O", 0.3519, 0.9346, 0.4784], ["O", 0.2464, 0.3249, 0.5102], ["Dy", 0.8293, 0.5591, 0.8462], ["Dy", 0.3647, 0.3479, 0.6695], ["O", 0.3384, 0.2203, 0.9151], ["Dy", 0.4954, 0.8228, 0.7795], ["O", 0.7628, 0.8087, 0.4955], ["O", 0.2581, 0.6481, 0.6477], ["Dy", 0.1509, 0.5198, 0.6182], ["O", 0.4515, 0.516, 0.6982], ["O", 0.1893, 0.4119, 0.6886], ["Dy", 0.7847, 0.1389, 0.6719], ["Al", 0.6907, 0.8263, 0.8498], ["O", 0.9568, 0.4197, 0.9795], ["Dy", 0.4143, 0.3275, 0.5587], ["O", 0.879, 0.8184, 0.7247], ["O", 0.4611, 0.4403, 0.4906], ["O", 0.2672, 0.1802, 0.6592], ["O", 0.8621, 0.9352, 0.6468], ["Dy", 0.2534, 0.675, 0.8284], ["Al", 0.7915, 0.9992, 0.593], ["Al", 0.4825, 0.1812, 0.9117], ["O", 0.6484, 0.4986, 0.8482], ["O", 0.6546, 0.2668, 0.7697], ["O", 0.506, 0.7209, 0.6303], ["O", 0.1579, 0.1176, 0.4644], ["Al", 0.8201, 0.809, 0.6749], ["O", 0.0126, 0.186, 0.7968], ["O", 0.2239, 0.3449, 0.798], ["Dy", 0.3396, 0.7691, 0.6048], ["Dy", 0.8816, 0.4817, 0.6833], ["Dy", 0.6446, 0.4781, 0.5179], ["O", 0.7191, 0.5281, 0.7175], ["O", 0.4286, 0.6341, 0.8406], ["O", 0.4716, 0.2816, 0.7136]]}, "structure_after_r2scan": {"lattice_angstrom": [[11.81, 0.0, 0.0], [0.0, 11.81, 0.0], [0.0, 0.0, 33.126]], "sites_fractional": [["In", 0.0025, 0.0351, 0.4395], ["In", 0.2402, 0.2492, 0.4515], ["In", 0.0121, 0.5062, 0.4535], ["In", 0.2321, 0.7614, 0.4545], ["In", 0.4923, 0.9909, 0.4532], ["In", 0.7039, 0.2342, 0.4481], ["In", 0.4891, 0.5031, 0.4333], ["In", 0.7153, 0.7155, 0.4424], ["P", 0.1219, 0.3768, 0.4047], ["P", 0.3746, 0.1276, 0.4058], ["P", 0.114, 0.8764, 0.4035], ["P", 0.3537, 0.6367, 0.4006], ["P", 0.6166, 0.3685, 0.3964], ["P", 0.8542, 0.1365, 0.4015], ["P", 0.6128, 0.8702, 0.4027], ["P", 0.8779, 0.6189, 0.4051], ["In", 0.9977, 0.2523, 0.3577], ["In", 0.2502, 0.001, 0.3601], ["In", 0.9965, 0.7467, 0.358], ["In", 0.2456, 0.4976, 0.3569], ["In", 0.4912, 0.2411, 0.3558], ["In", 0.7429, 0.9931, 0.3577], ["In", 0.4934, 0.7472, 0.3563], ["In", 0.7518, 0.4976, 0.3578], ["P", 0.125, 0.125, 0.3119], ["P", 0.375, 0.375, 0.3119], ["P", 0.125, 0.625, 0.3119], ["P", 0.375, 0.875, 0.3119], ["P", 0.625, 0.125, 0.3119], ["P", 0.875, 0.375, 0.3119], ["P", 0.625, 0.625, 0.3119], ["P", 0.875, 0.875, 0.3119], ["In", 0.0, 0.0, 0.2674], ["In", 0.25, 0.25, 0.2674], ["In", 0.0, 0.5, 0.2674], ["In", 0.25, 0.75, 0.2674], ["In", 0.5, 0.0, 0.2674], ["In", 0.75, 0.25, 0.2674], ["In", 0.5, 0.5, 0.2674], ["In", 0.75, 0.75, 0.2674], ["P", 0.125, 0.375, 0.2228], ["P", 0.375, 0.125, 0.2228], ["P", 0.125, 0.875, 0.2228], ["P", 0.375, 0.625, 0.2228], ["P", 0.625, 0.375, 0.2228], ["P", 0.875, 0.125, 0.2228], ["P", 0.625, 0.875, 0.2228], ["P", 0.875, 0.625, 0.2228], ["In", 0.0, 0.25, 0.1783], ["In", 0.25, 0.0, 0.1783], ["In", 0.0, 0.75, 0.1783], ["In", 0.25, 0.5, 0.1783], ["In", 0.5, 0.25, 0.1783], ["In", 0.75, 0.0, 0.1783], ["In", 0.5, 0.75, 0.1783], ["In", 0.75, 0.5, 0.1783], ["P", 0.125, 0.125, 0.1337], ["P", 0.375, 0.375, 0.1337], ["P", 0.125, 0.625, 0.1337], ["P", 0.375, 0.875, 0.1337], ["P", 0.625, 0.125, 0.1337], ["P", 0.875, 0.375, 0.1337], ["P", 0.625, 0.625, 0.1337], ["P", 0.875, 0.875, 0.1337], ["In", 0.0054, 0.9955, 0.0892], ["In", 0.2569, 0.2457, 0.0899], ["In", 0.9979, 0.5022, 0.0883], ["In", 0.2593, 0.7403, 0.0898], ["In", 0.502, 0.0035, 0.0881], ["In", 0.7545, 0.2451, 0.0884], ["In", 0.5047, 0.4963, 0.0873], ["In", 0.7523, 0.7475, 0.0874], ["P", 0.1371, 0.3784, 0.0476], ["P", 0.3847, 0.135, 0.0418], ["P", 0.1323, 0.8631, 0.0476], ["P", 0.3842, 0.6251, 0.0379], ["P", 0.6344, 0.3718, 0.0429], ["P", 0.8902, 0.1268, 0.0416], ["P", 0.638, 0.8876, 0.042], ["P", 0.8659, 0.6139, 0.0411], ["In", 0.014, 0.2617, 0.0004], ["In", 0.2595, 0.9948, 0.0071], ["In", 0.0094, 0.7326, 0.0041], ["In", 0.2387, 0.5065, 0.9981], ["In", 0.5323, 0.2459, 0.9926], ["In", 0.7951, 0.9823, 0.9957], ["In", 0.4937, 0.7803, 0.999], ["In", 0.7779, 0.4505, 0.9905], ["O", 0.0947, 0.0733, 0.7257], ["O", 0.5272, 0.8074, 0.8669], ["O", 0.5662, 0.6128, 0.779], ["O", 0.3372, 0.9068, 0.6429], ["O", 0.1355, 0.6115, 0.4821], ["O", 0.4022, 0.1318, 0.5649], ["Dy", 0.5449, 0.3991, 0.7386], ["O", 0.6219, 0.5337, 0.6194], ["O", 0.4101, 0.1865, 0.8064], ["O", 0.5362, 0.9153, 0.5127], ["O", 0.4344, 0.4223, 0.7906], ["Al", 0.3456, 0.3223, 0.8152], ["Al", 0.5092, 0.5266, 0.8175], ["O", 0.7573, 0.0918, 0.8037], ["O", 0.5903, 0.1275, 0.4763], ["Al", 0.7298, 0.1949, 0.92], ["Dy", 0.083, 0.4388, 0.7456], ["Al", 0.0811, 0.6745, 0.5296], ["Dy", 0.6341, 0.3511, 0.6115], ["Al", 0.9202, 0.1042, 0.5416], ["Dy", 0.2097, 0.9488, 0.6958], ["O", 0.1081, 0.9624, 0.6388], ["Al", 0.3983, 0.8439, 0.5224], ["Dy", 0.5948, 0.955, 0.9178], ["O", 0.4435, 0.5257, 0.5612], ["Dy", 0.0043, 0.7278, 0.7509], ["O", 0.9344, 0.1323, 0.6463], ["Al", 0.9049, 0.3138, 0.8602], ["O", 0.155, 0.7894, 0.7192], ["Dy", 0.1518, 0.1264, 0.9041], ["Al", 0.533, 0.6292, 0.5854], ["O", 0.3669, 0.3779, 0.865], ["Dy", 0.5972, 0.4235, 0.9103], ["O", 0.5991, 0.2284, 0.8906], ["O", 0.7057, 0.3065, 0.954], ["O", 0.1128, 0.6132, 0.9683], ["O", 0.8295, 0.197, 0.8799], ["Al", 0.111, 0.2267, 0.8188], ["O", 0.7406, 0.0581, 0.9423], ["O", 0.0018, 0.0004, 0.8984], ["Dy", 0.5929, 0.1436, 0.8273], ["O", 0.7234, 0.9375, 0.8687], ["O", 0.8558, 0.371, 0.8144], ["O", 0.1889, 0.1142, 0.8369], ["O", 0.4599, 0.3522, 0.9467], ["O", 0.086, 0.8162, 0.5104], ["O", 0.9259, 0.9885, 0.5797], ["Dy", 0.8817, 0.0239, 0.8486], ["Dy", 0.7431, 0.9551, 0.7579], ["O", 0.451, 0.3338, 0.6198], ["O", 0.1699, 0.5994, 0.7697], ["O", 0.6212, 0.5822, 0.4643], ["O", 0.656, 0.6418, 0.5512], ["Al", 0.3352, 0.3558, 0.9158], ["Dy", 0.8176, 0.2494, 0.7673], ["O", 0.0525, 0.2869, 0.864], ["O", 0.5212, 0.9854, 0.7939], ["O", 0.9657, 0.2498, 0.5408], ["O", 0.6116, 0.7901, 0.9508], ["Dy", 0.3392, 0.0071, 0.834], ["O", 0.9389, 0.9385, 0.7887], ["O", 0.7723, 0.0889, 0.5457], ["O", 0.9275, 0.8742, 0.9736], ["O", 0.7316, 0.3069, 0.666], ["O", 0.9657, 0.4652, 0.5101], ["O", 0.6234, 0.0242, 0.7093], ["O", 0.4844, 0.762, 0.5585], ["O", 0.7289, 0.6963, 0.878], ["O", 0.7609, 0.3449, 0.4908], ["Al", 0.6297, 0.7952, 0.5358], ["O", 0.6651, 0.0781, 0.6142], ["Dy", 0.8171, 0.596, 0.5906], ["Al", 0.0362, 0.9294, 0.9422], ["O", 0.242, 0.4521, 0.9383], ["Dy", 0.4816, 0.1138, 0.7432], ["Al", 0.9682, 0.9933, 0.6315], ["O", 0.3088, 0.725, 0.9069], ["O", 0.1374, 0.0233, 0.9638], ["O", 0.1428, 0.118, 0.5585], ["O", 0.7281, 0.8604, 0.5702], ["O", 0.4305, 0.7466, 0.7194], ["O", 0.5722, 0.2961, 0.5492], ["Dy", 0.4934, 0.8876, 0.6803], ["Dy", 0.27, 0.0541, 0.6049], ["O", 0.3803, 0.9789, 0.7208], ["O", 0.2725, 0.972, 0.8938], ["O", 0.8889, 0.4378, 0.8895], ["O", 0.2916, 0.8982, 0.5581], ["Al", 0.9824, 0.0553, 0.7592], ["O", 0.9457, 0.4897, 0.625], ["O", 0.1314, 0.8128, 0.9345], ["O", 0.1191, 0.6034, 0.8791], ["Al", 0.1669, 0.67, 0.9219], ["O", 0.8708, 0.6425, 0.7954], ["Dy", 0.2788, 0.6431, 0.7103], ["Dy", 0.0677, 0.211, 0.6812], ["Dy", 0.7332, 0.6658, 0.7535], ["O", 0.8061, 0.6652, 0.6519], ["O", 0.3096, 0.8236, 0.8124], ["O", 0.9648, 0.0135, 0.5017], ["Al", 0.4416, 0.6925, 0.883], ["O", 0.9463, 0.3277, 0.7207], ["Al", 0.6533, 0.668, 0.9237], ["Dy", 0.8915, 0.8494, 0.5284], ["O", 0.5175, 0.1042, 0.9549], ["O", 0.1827, 0.6213, 0.5645], ["O", 0.5201, 0.6031, 0.9131], ["O", 0.4839, 0.0521, 0.8757], ["O", 0.6755, 0.8077, 0.796], ["Al", 0.2752, 0.8647, 0.9272], ["O", 0.0849, 0.2594, 0.9448], ["O", 0.1855, 0.3529, 0.5871], ["O", 0.7109, 0.5464, 0.9446], ["Dy", 0.1727, 0.9829, 0.5129], ["Dy", 0.5824, 0.1089, 0.5431], ["Al", 0.8676, 0.367, 0.5276], ["Dy", 0.3058, 0.5428, 0.5164], ["Dy", 0.5628, 0.6132, 0.6771], ["Dy", 0.0487, 0.4307, 0.9229], ["O", 0.346, 0.712, 0.4996], ["Al", 0.1243, 0.2655, 0.5485], ["O", 0.9686, 0.568, 0.7215], ["O", 0.3614, 0.8785, 0.9708], ["O", 0.7722, 0.4246, 0.5644], ["O", 0.6502, 0.7809, 0.6959], ["O", 0.8576, 0.0891, 0.7298], ["O", 0.9456, 0.6862, 0.5527], ["O", 0.3317, 0.9213, 0.4781], ["O", 0.2254, 0.3148, 0.5107], ["Dy", 0.8046, 0.5422, 0.8443], ["Dy", 0.3366, 0.3355, 0.669], ["O", 0.3217, 0.2065, 0.9145], ["Dy", 0.4753, 0.7979, 0.7834], ["O", 0.741, 0.7965, 0.4961], ["O", 0.23, 0.6371, 0.6482], ["Dy", 0.1247, 0.5066, 0.619], ["O", 0.4227, 0.5022, 0.6979], ["O", 0.1593, 0.4021, 0.6867], ["Dy", 0.7543, 0.125, 0.6711], ["Al", 0.6722, 0.8094, 0.849], ["O", 0.9418, 0.4121, 0.9778], ["Dy", 0.3888, 0.3132, 0.5593], ["O", 0.8508, 0.806, 0.7237], ["O", 0.4378, 0.4312, 0.4878], ["O", 0.2379, 0.1701, 0.6576], ["O", 0.8316, 0.925, 0.646], ["Dy", 0.2287, 0.6603, 0.8275], ["Al", 0.7669, 0.9894, 0.5915], ["Al", 0.4638, 0.1643, 0.9104], ["O", 0.6249, 0.4788, 0.8468], ["O", 0.629, 0.2495, 0.7679], ["O", 0.476, 0.7047, 0.6304], ["O", 0.1451, 0.1082, 0.4638], ["Al", 0.7908, 0.7972, 0.6741], ["O", 0.9869, 0.1693, 0.7955], ["O", 0.1996, 0.3276, 0.7947], ["Dy", 0.3122, 0.755, 0.6047], ["Dy", 0.8538, 0.4671, 0.6822], ["Dy", 0.6193, 0.4674, 0.5179], ["O", 0.6924, 0.5126, 0.7161], ["O", 0.4063, 0.6204, 0.8382], ["O", 0.4458, 0.2669, 0.7118]]}, "definitions": "The barrier for holes is the channel's valence edge less the insulator's, and that for electrons is the insulator's conduction edge less the channel's. By our own rule, the glass's valence edge passes over one filled level for every 20 anions, which in oxides usually puts it 0.2 to 0.7 eV under the highest, and with nitrogen can put it further. Its conduction edge passes over up to as many empty levels that are spread over fewer than ten atoms.", "run_times": ["r²SCAN and HSE06 on the channel's crystal in our DFT code (8 atoms): 28 s on 16 vCPUs (AMD EPYC).", "melt, quench and vibrations of the glass with PET-MAD, 6 runs (105 atoms): 849 to 992 s each on 4 vCPUs (Intel Xeon).", "r²SCAN relaxation of the glass in our DFT code, 6 runs (105 atoms): 105 to 225 s each on 16 vCPUs (AMD EPYC).", "levels of the glass in our DFT code, once with HSE06 and twice with dielectric-dependent PBE0, 6 runs (105 atoms): 198 to 584 s each on 16 vCPUs (AMD EPYC, Intel Xeon).", "melt and quench of the insulator on the channel with PET-MAD, 10 runs (250 atoms): 512 to 3,224 s each on 16 vCPUs (AMD EPYC, Intel Xeon).", "r²SCAN relaxation of the stack in our DFT code, 10 runs (250 atoms): 255 to 796 s each on 16 vCPUs (AMD EPYC, Intel Xeon)."]}